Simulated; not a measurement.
{"formula": "TeO2", "space_group": "Pnma", "property": "dielectric response", "method": {"name": "r²SCAN perturbation theory for the field, and r²SCAN+rVV10 finite displacements for the vibrations, at 0 K", "program": "dft", "known_error": "In our tests against measurements, in r²SCAN, electronic permittivities of main-group and closed-shell compounds were typically 4% too high (65 crystals), and static ones over 40 were from 6 to 130% too high, the largest worst (8, mostly measured at room temperature)."}, "notes": ["The indices and the reflectance, at normal incidence, hold well below the gap and above the vibrations, and the polarisability is by Clausius and Mossotti's relation. A single permittivity is a mean over directions, and the single index and the reflectance follow from the mean electronic permittivity. The principal indices are listed lowest first, and the birefringence is their spread.", "Tensors have x along a and y in the plane of a and b, and a Born tensor is that of the atom at its site's listed position, with a row for each direction of the field. An element's sites are numbered in the structure's order.", "The listed frequencies are harmonic, at Γ and transverse, with each degenerate set given once. Stability away from Γ wasn't calculated.", "The values leave out spin–orbit coupling.", "The remaining notes are on the crystal's structure and ground state.", "The gap in r²SCAN+rVV10 is typically 20 to 30% too narrow, by our tests."], "caution": "Some of these results are doubtful; see the notes after them.", "values": {"static_permittivity": 76.7, "electronic_permittivity": 5.25, "ionic_permittivity": 71.4, "refractive_index": 2.29, "principal_refractive_indices": [1.915, 2.413, 2.503], "birefringence": 0.588, "reflectance_below_the_gap": 0.154, "electronic_polarisability_Å3_per_formula_unit": 5.94, "static_permittivity_tensor": [[27.7, 0, 0], [0, 197, 0], [0, 0, 5.4]], "electronic_permittivity_tensor": [[5.82, 0, 0], [0, 6.27, 0], [0, 0, 3.67]], "born_charges_e": [{"site": "Te", "mean": 4.85, "tensor": [[5.36, 0, -0.21], [0, 6.55, 0], [-0.08, 0, 2.64]]}, {"site": "O1", "mean": -2.71, "tensor": [[-2.84, 0, 0.94], [0, -4.38, 0], [0.19, 0, -0.91]]}, {"site": "O2", "mean": -2.14, "tensor": [[-2.52, 0, 1.01], [0, -2.17, 0], [0.07, 0, -1.73]]}], "infrared_active_frequencies_cm-1": [42, 82, 94, 152, 170, 346, 364, 367, 507, 522, 742, 786], "permittivity_that_each_adds": [0.04, 0.21, 62.4, 5.5, 0.12, 0.28, 1.21, 0.59, 0.93, 0.01, 0.14, 0.05], "other_optical_frequencies_cm-1": [11, 52, 52, 126, 142, 171, 208, 211, 250, 253, 313, 314, 321, 331, 355, 616, 617, 716, 716, 718, 732], "highest_polar_longitudinal_frequency_cm-1": 807}, "measured": ["Measured on TeO2 (alpha, tetragonal paratellurite, P41212): electronic permittivity 5.38 (single crystal, along c, 300 K, FT-IR reflectance).", "Measured on TeO2 (alpha-TeO2 tetragonal, P41212): highest zone-centre phonon 784 cm⁻¹ (single crystal, polarized Raman).", "Measured on TeO2 (P41212): highest zone-centre phonon 786 cm⁻¹ (at 85 K, by Raman scattering, on a single crystal).", "Measured on TeO2 (P41212): refractive index 2.26 (at 633 nm).", "Measured on TeO2 (P41212): refractive index 2.27 (at 633 nm).", "Measured on TeO2 (tellurite, Pbca): size of the birefringence 0.35 (single crystal, at 671 nm).", "Measured on TeO2 (P41212): static permittivity 23.4 (single crystal, 298 K)."], "structure": {"cell": {"a": 5.367, "b": 3.901, "c": 8.111}, "sites": [["Te", "4c", 0.2408, 0.25, 0.0697], ["O", "4c", 0.3827, 0.25, 0.5123], ["O", "4c", 0.4177, 0.25, 0.875]], "relaxed_in": "r²SCAN+rVV10", "starting_structure": "a calculated one from the Alexandria database"}, "ground_state": {"method": "r²SCAN+rVV10", "program": "dft", "energy_above_hull_meV_per_atom": 69, "magnetic_order": "none"}, "notes_on_the_results": {"notes": ["Of the 71.4 that the ions add to the mean permittivity, 62.4 comes from the vibration at 94 cm⁻¹ (kinetic energy 81% O and 19% Te). The lowest vibration that adds 0.1 or more is at 82 cm⁻¹ (81% Te and 19% O), and adds 0.21. The polar vibrations' mean frequency, weighted by what each adds and taken over inverse squares, is 98 cm⁻¹.", "The lowest optical vibration's kinetic energy is 90% Te, and the highest one's 89% O and 11% Te.", "The lowest frequency is too near zero to tell whether the crystal would distort, since for such a vibration a real one under 20 cm⁻¹ can't be told from an imaginary one.", "The structure's symmetry forbids piezoelectricity.", "The remaining notes are on the crystal's structure and ground state.", "The crystal lies 69 meV per atom above another structure of this formula, a measured one (COD 1530871) in space group P4_32_12, whose strongest bonds, judged by their lengths, form a three-dimensional network."]}, "run_times": {"this_property": ["r²SCAN+rVV10 finite-difference Γ-point phonons with their ground state (12 atoms, 48 k-points): 53 s on 16 vCPUs (Intel Xeon).", "r²SCAN DFPT permittivity and Born charges with their ground state (12 atoms, 48 k-points, further k-points of its own for the field's response): 13 s on 16 vCPUs (AMD EPYC).", "Together these used 18 vCPU-minutes."]}}